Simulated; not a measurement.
{"formula": "Li2CaCrO4", "space_group": "I-42m", "property": "band gap", "method": {"name": "HSE06, without phonons or spin–orbit coupling", "program": "dft", "known_error": "In our tests on 44 magnetic insulators of 3d metals, HSE06 missed the measured gap, mostly an edge of absorption, by 0.7 eV on average, and was usually too wide."}, "notes": ["Whether the gap is direct is judged in the zone of the magnetic cell, which is twice as large as the crystal's primitive cell and folds its bands.", "Excitations within a partly filled d shell can absorb light far below this gap.", "The remaining notes are on the crystal's structure and ground state.", "r²SCAN+U can choose the wrong magnetic order, or give one to a crystal that really has none."], "values": {"band_gap_eV": 4.12, "gap_type": "indirect", "least_direct_gap_eV": 4.16, "sizes_of_the_largest_moments_within_atomic_spheres_μB": {"Cr": 1.56}}, "structure": {"cell": {"a": 5.149, "c": 6.512}, "sites": [["Li", "4d", 0, 0.5, 0.25], ["Ca", "2a", 0, 0, 0], ["Cr", "2b", 0, 0, 0.5], ["O", "8i", 0.2029, 0.2029, 0.3483]], "relaxed_in": "r²SCAN+U (U = 1 eV on Cr)", "starting_structure": "a calculated one from the Alexandria database"}, "ground_state": {"method": "r²SCAN+U", "program": "dft", "energy_above_hull_meV_per_atom": 40, "band_gap_eV": 2.53, "magnetic_order": "antiferromagnetic"}, "run_times": {"this_property": ["HSE06 single point with band energies (16 atoms, 54 k-points, bands at 5 k-points, spin-polarised): 45 s on 16 vCPUs (Intel Xeon)."]}}